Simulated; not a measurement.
{"material": "amorphous SiO₂/largely crystalline HfO₂ with an oxide layer of 75% Pm and 25% Ce", "family": "dipole layers between amorphous silica and largely crystalline hafnia", "design": {"dopant": "Ce", "codopant": "Pm", "share": 75}, "added_cations_1e14_per_cm2": {"Ce": 1.81, "Pm": 5.44}, "method": "Learned potentials made this structure. NEP89 quenched the two films, and PET-MAD relaxed them, and then, with every mass set to 25 u, melted the middle of the stack at 5000 K, held it at 3200 K for 4.5 ps, cooled it to 1400 K in 9 ps and then to 100 K, and relaxed it. r²SCAN in our DFT code at 500 eV (PAW, Γ point, dipole correction) then relaxed it for up to 12 steps, towards 0.12 eV/Å. Atoms tagged 0 stayed where the potentials put them, and those tagged 2 moved as one body. The undoped stacks' and crystalline oxides' values were calculated beforehand in our DFT code, with the same PAW files. A threshold shift is the vacuum step of a blank, which is the same stack with a layer of HfO₂, less this stack's. The learned potential is poor for open 4f shells, so it melted La in place of Pm, and only the DFT relaxation tells the two apart. There Pm is trivalent, with its 4f electrons held in the core, so their levels are left out of the gap.", "check_against_measurements": "This method missed its check: for six elements, differences between mean shifts were 0.32 V off, where 0.25 was allowed and predicting no change gives 0.44. That supports a large change's direction, and not its size. The other quantities are unchecked. No measured shift was compared for Ce. No measured shift was compared for Pm.", "limits": "There is no silicon channel, gate metal or fixed charge, and the layer was put at the interface by hand. The potentials have no explicit long-range electrostatics. PET-MAD's energies favour large dipoles more than r²SCAN's do, so it probably exaggerates differences between layers. The slab's free faces can set its gap. The melt's height is fixed by an assumed volume for each oxide, which the added thickness mostly repeats.", "note": "This is one small glass. Its step scatters from glass to glass by 0.6 to 1.2 V, depending on the layer, so only the mean of many is a prediction. A state's shares are as our DFT code divides it among the atoms, and another division would give other shares.", "caution": "Some of these results are doubtful; see the notes after them.", "zero_of_the_shifts": "The blank only adds HfO₂ to HfO₂, which should shift nothing, yet its vacuum step lies 0.26 ± 0.05 V from that of the stack with no layer, for an unknown cause. So the zero of these shifts is unsure by about that much, and those from the blank were mostly more negative than the measured ones.", "threshold_shift_of_all_cells_V": {"mean": -0.546, "standard_error": 0.064, "cells": 127, "mean_from_the_stack_with_no_layer": -0.279}, "r2SCAN": {"vacuum_step_hafnia_less_silica_eV": -1.001, "slab_gap_eV": 0.767, "highest_filled_state_shares": {"O": 0.95, "Si": 0.03, "Hf": 0.01, "Ce": 0.01, "Pm": 0.01}, "lowest_empty_state_shares": {"O": 0.03, "Si": 0.0, "Hf": 0.0, "Ce": 0.97, "Pm": 0.0}, "threshold_shift_V": -0.998, "largest_force_left_eV_per_angstrom": 0.08, "dopants": {"Ce": {"effective_coordination_number": 3.9, "oxygen_bond_angstrom": 2.213, "share_of_its_oxygens_on_Si": 0.7, "share_of_its_oxygens_on_Hf": 0.3}, "Pm": {"effective_coordination_number": 5.64, "oxygen_bond_angstrom": 2.386, "share_of_its_oxygens_on_Si": 0.37, "share_of_its_oxygens_on_Hf": 0.67}}, "Si_O_Si_bridges": 41, "oxygens_on_one_Si": 14, "O_O_bonds": 0}, "HSE06_on_that_structure": {"vacuum_step_hafnia_less_silica_eV": -1.038, "slab_gap_eV": 2.208}, "structure_from_the_learned_potentials": {"cell_angstrom": [10.5, 10.5, 29.0], "elements": "O O O O Si O O Si O O O Si O O Si O O Si O O O O O O O O O O Si O Si O Si O O Si O Si O O O O Si O Si O O Si O O Si Si Si O O Si O O O O O Si Si O Si Si O Si Si Si O O O O O O O O O O O Hf Hf O Hf Hf O O O O O O O O O O O O O Hf O Hf O Hf O O O Hf O O O O Hf O O O O O Hf O Hf O Hf Hf Hf Hf Hf Hf Hf Hf O O O Hf Hf O O Hf O O O Hf O Hf O O O O Ce Pm Pm O O O O Pm Pm O O O O O Pm Pm Ce", "tags": "101111010100111100110011010010011000100010010101010101110000000101001001112111112221212111222121222222121211122211112212112111112122122222221112111111111111111111111", "positions_angstrom": [[1.159, 2.062, 9.623], [8.316, 8.392, 5.306], [1.366, 4.535, 11.039], [2.703, 2.245, 12.163], [0.527, 3.274, 10.523], [5.17, 2.854, 12.583], [6.318, 6.711, 5.128], [5.123, 3.541, 14.127], [1.421, 1.264, 5.381], [6.443, 0.274, 10.12], [6.534, 1.057, 5.806], [5.37, 5.598, 5.819], [4.622, 0.294, 12.381], [4.453, 5.247, 9.475], [7.52, 9.934, 10.98], [3.95, 4.567, 14.585], [9.181, 1.003, 5.448], [1.27, 0.757, 8.678], [8.441, 0.577, 11.692], [1.12, 0.717, 13.505], [0.269, 9.429, 5.582], [5.67, 9.144, 5.614], [8.323, 8.227, 15.175], [3.071, 7.457, 8.842], [2.613, 5.385, 7.422], [6.634, 4.445, 10.791], [7.86, 4.992, 7.984], [8.038, 2.604, 7.164], [5.271, 5.463, 10.845], [3.978, 0.631, 5.582], [2.709, 4.539, 6.038], [8.83, 6.12, 9.935], [2.738, 8.668, 9.926], [3.137, 3.019, 6.335], [5.168, 0.045, 7.88], [8.206, 8.943, 8.206], [1.565, 9.801, 9.453], [0.126, 0.5, 5.965], [1.202, 4.577, 5.446], [2.591, 0.856, 7.752], [5.064, 2.301, 15.19], [9.595, 8.329, 7.628], [6.825, 8.054, 5.889], [6.353, 6.757, 10.979], [2.78, 1.459, 6.25], [4.266, 5.597, 12.066], [8.992, 4.563, 5.644], [7.693, 5.784, 11.044], [10.44, 6.802, 5.654], [1.14, 9.422, 15.452], [10.389, 5.257, 6.127], [4.199, 1.707, 11.818], [3.793, 6.082, 8.263], [8.226, 8.991, 9.826], [9.594, 3.669, 9.785], [2.009, 0.1, 14.736], [3.939, 5.173, 5.15], [8.042, 10.459, 7.641], [7.034, 8.044, 7.518], [0.086, 0.824, 7.577], [4.993, 6.322, 7.22], [9.786, 8.22, 6.012], [7.77, 4.099, 6.634], [4.151, 9.498, 9.995], [9.235, 4.966, 8.853], [4.971, 0.283, 9.476], [6.305, 4.276, 5.976], [5.329, 0.082, 6.257], [1.284, 2.258, 12.954], [7.97, 1.132, 6.529], [10.423, 5.112, 7.761], [4.337, 1.653, 10.159], [7.05, 0.231, 19.842], [4.825, 3.453, 20.18], [5.705, 6.986, 23.818], [8.024, 8.35, 18.362], [1.881, 7.567, 19.668], [9.823, 3.462, 20.218], [9.822, 0.002, 20.265], [1.63, 3.108, 18.886], [8.468, 1.734, 22.056], [1.748, 8.731, 23.445], [4.334, 10.482, 22.345], [10.342, 6.037, 17.723], [9.581, 3.484, 22.345], [5.585, 5.321, 19.648], [5.746, 5.229, 21.862], [2.948, 7.02, 14.271], [10.456, 1.346, 17.75], [4.938, 5.263, 17.666], [8.147, 6.98, 23.871], [2.895, 10.482, 23.869], [3.219, 5.232, 22.057], [0.327, 6.419, 14.691], [0.454, 6.984, 23.817], [2.088, 5.368, 16.574], [5.705, 3.482, 23.82], [0.497, 8.73, 21.86], [2.896, 3.482, 23.872], [1.747, 5.232, 23.444], [8.146, 10.481, 23.869], [7.0, 8.731, 23.446], [4.446, 7.081, 20.129], [1.748, 1.73, 23.445], [7.336, 4.558, 18.898], [0.496, 5.232, 21.858], [1.75, 10.146, 19.33], [0.206, 8.749, 19.723], [2.973, 7.646, 17.162], [3.218, 1.733, 22.056], [8.47, 8.731, 22.056], [8.467, 5.233, 22.055], [6.537, 8.794, 19.806], [8.441, 5.307, 12.377], [8.188, 1.991, 13.999], [0.277, 8.708, 17.675], [8.146, 3.483, 23.872], [5.746, 1.724, 21.863], [1.313, 10.453, 17.34], [0.495, 1.723, 21.861], [3.982, 6.119, 16.102], [5.438, 8.667, 18.151], [6.998, 1.73, 23.447], [3.422, 8.688, 18.946], [6.831, 8.206, 16.553], [4.754, 0.583, 16.188], [5.529, 1.436, 19.727], [8.453, 6.305, 18.655], [4.333, 3.483, 22.349], [0.294, 1.862, 19.713], [2.896, 6.981, 23.87], [5.746, 8.73, 21.862], [4.449, 10.298, 20.16], [9.584, 10.483, 22.343], [6.998, 5.232, 23.447], [3.218, 8.732, 22.055], [0.455, 3.484, 23.814], [4.333, 6.984, 22.346], [5.706, 10.483, 23.818], [0.454, 10.482, 23.817], [3.396, 10.276, 17.463], [1.036, 7.157, 16.417], [9.777, 6.954, 20.196], [9.584, 6.982, 22.343], [7.511, 6.243, 16.83], [9.042, 3.943, 16.067], [5.606, 1.675, 17.746], [6.571, 4.241, 14.332], [2.189, 5.613, 13.032], [8.323, 10.127, 14.008], [4.515, 8.6, 12.909], [2.585, 8.081, 11.425], [7.005, 9.106, 12.291], [5.413, 7.379, 15.391], [0.024, 2.482, 11.903], [8.607, 5.859, 14.705], [6.917, 3.613, 16.779], [1.24, 3.491, 13.98], [7.019, 6.794, 20.054], [3.553, 10.159, 14.612], [2.003, 1.317, 15.852], [6.402, 10.1, 15.682], [1.271, 5.266, 19.619], [0.743, 3.425, 16.413], [7.918, 2.807, 12.292]]}, "structure_after_r2SCAN": {"cell_angstrom": [10.5, 10.5, 29.0], "elements": "O O O O Si O O Si O O O Si O O Si O O Si O O O O O O O O O O Si O Si O Si O O Si O Si O O O O Si O Si O O Si O O Si Si Si O O Si O O O O O Si Si O Si Si O Si Si Si O O O O O O O O O O O Hf Hf O Hf Hf O O O O O O O O O O O O O Hf O Hf O Hf O O O Hf O O O O Hf O O O O O Hf O Hf O Hf Hf Hf Hf Hf Hf Hf Hf O O O Hf Hf O O Hf O O O Hf O Hf O O O O Ce Pm Pm O O O O Pm Pm O O O O O Pm Pm Ce", "tags": "101111010100111100110011010010011000100010010101010101110000000101001001112111112221212111222121222222121211122211112212112111112122122222221112111111111111111111111", "positions_angstrom": [[1.137, 2.059, 9.603], [8.316, 8.392, 5.306], [1.219, 4.472, 11.001], [2.617, 2.184, 12.047], [0.398, 3.202, 10.48], [5.104, 2.675, 12.384], [6.318, 6.711, 5.128], [5.032, 3.304, 13.921], [1.421, 1.264, 5.381], [6.408, 0.308, 10.135], [6.534, 1.057, 5.806], [5.37, 5.598, 5.819], [4.449, 0.125, 12.241], [4.465, 5.219, 9.445], [7.43, 9.868, 10.953], [3.868, 4.344, 14.298], [9.181, 1.003, 5.448], [1.27, 0.757, 8.678], [8.391, 0.439, 11.723], [1.082, 0.46, 13.195], [0.269, 9.429, 5.582], [5.67, 9.144, 5.614], [8.294, 7.838, 14.9], [3.024, 7.419, 8.831], [2.613, 5.385, 7.422], [6.576, 4.307, 10.767], [7.86, 4.992, 7.984], [8.038, 2.604, 7.164], [5.254, 5.398, 10.834], [3.978, 0.631, 5.582], [2.709, 4.539, 6.038], [8.837, 6.049, 10.0], [2.733, 8.645, 9.905], [3.137, 3.019, 6.335], [5.168, 0.045, 7.88], [8.206, 8.943, 8.206], [1.586, 9.811, 9.46], [0.126, 0.5, 5.965], [1.202, 4.577, 5.446], [2.591, 0.856, 7.752], [4.952, 2.068, 14.968], [9.595, 8.329, 7.628], [6.825, 8.054, 5.889], [6.404, 6.623, 11.023], [2.78, 1.459, 6.25], [4.214, 5.646, 12.003], [8.992, 4.563, 5.644], [7.681, 5.581, 11.049], [10.44, 6.802, 5.654], [1.057, 9.122, 15.093], [10.389, 5.257, 6.127], [4.072, 1.539, 11.69], [3.793, 6.082, 8.263], [8.179, 8.956, 9.819], [9.511, 3.597, 9.702], [1.95, -0.205, 14.412], [3.939, 5.173, 5.15], [8.042, 10.459, 7.641], [7.034, 8.044, 7.518], [0.086, 0.824, 7.577], [4.993, 6.322, 7.22], [9.786, 8.22, 6.012], [7.77, 4.099, 6.634], [4.206, 9.362, 9.909], [9.235, 4.966, 8.853], [4.943, 0.215, 9.455], [6.305, 4.276, 5.976], [5.329, 0.082, 6.257], [1.195, 2.047, 12.814], [7.97, 1.132, 6.529], [10.423, 5.112, 7.761], [4.207, 1.552, 10.047], [6.99, -0.212, 19.477], [4.752, 3.019, 19.79], [5.631, 6.559, 23.421], [7.984, 7.926, 18.01], [1.793, 7.117, 19.28], [9.718, 3.068, 19.816], [9.769, -0.4, 19.859], [1.534, 2.8, 18.522], [8.394, 1.308, 21.659], [1.674, 8.305, 23.047], [4.26, 10.056, 21.948], [10.257, 5.647, 17.308], [9.508, 3.058, 21.948], [5.523, 4.872, 19.279], [5.672, 4.802, 21.465], [2.774, 6.821, 14.197], [10.448, 0.986, 17.382], [4.908, 4.831, 17.294], [8.073, 6.554, 23.474], [2.821, 10.055, 23.472], [3.145, 4.806, 21.66], [0.284, 6.09, 14.303], [0.38, 6.558, 23.419], [2.03, 5.033, 16.234], [5.631, 3.055, 23.423], [0.424, 8.304, 21.462], [2.822, 3.055, 23.475], [1.673, 4.805, 23.047], [8.073, 10.055, 23.472], [6.926, 8.304, 23.049], [4.389, 6.667, 19.742], [1.674, 1.303, 23.048], [7.263, 4.107, 18.515], [0.422, 4.806, 21.461], [1.693, 9.703, 18.982], [0.12, 8.336, 19.328], [2.922, 7.341, 16.856], [3.144, 1.307, 21.659], [8.396, 8.305, 21.658], [8.393, 4.806, 21.657], [6.488, 8.354, 19.45], [8.436, 4.974, 12.334], [7.876, 1.616, 14.036], [0.235, 8.343, 17.288], [8.072, 3.057, 23.475], [5.672, 1.297, 21.466], [1.307, 10.086, 17.009], [0.421, 1.297, 21.463], [3.938, 5.818, 15.846], [5.38, 8.241, 17.795], [6.924, 1.304, 23.05], [3.364, 8.279, 18.656], [6.754, 7.818, 16.223], [4.704, 0.281, 15.896], [5.499, 1.016, 19.353], [8.37, 5.867, 18.279], [4.259, 3.057, 21.952], [0.23, 1.495, 19.346], [2.822, 6.555, 23.473], [5.672, 8.303, 21.465], [4.392, 9.892, 19.781], [9.51, 10.056, 21.946], [6.925, 4.805, 23.05], [3.144, 8.306, 21.658], [0.381, 3.057, 23.417], [4.26, 6.557, 21.949], [5.632, 10.057, 23.421], [0.381, 10.056, 23.419], [3.396, 9.984, 17.178], [1.033, 6.834, 16.047], [9.71, 6.507, 19.796], [9.51, 6.556, 21.946], [7.37, 5.832, 16.482], [9.006, 3.572, 15.76], [5.697, 1.323, 17.38], [6.517, 3.96, 14.098], [2.051, 5.386, 12.945], [8.168, 9.815, 13.89], [4.446, 8.351, 12.78], [2.575, 8.07, 11.401], [6.839, 9.011, 12.205], [5.331, 7.055, 15.015], [-0.1, 2.36, 11.821], [8.628, 5.521, 14.575], [6.857, 3.233, 16.44], [1.131, 3.213, 13.904], [6.952, 6.348, 19.674], [3.487, 9.803, 14.367], [1.968, 0.998, 15.544], [6.32, 9.731, 15.353], [1.059, 4.929, 19.258], [0.692, 3.077, 16.203], [7.766, 2.581, 12.369]]}, "notes_on_the_results": {"known_limit": "Where our DFT code holds a lanthanide's 4f shell in the core, it uses pslibrary's PAW files with an added f projector. That projector was set by agreement with VASP, so a repeat in VASP isn't wholly independent. "}, "run_times": ["melt and quench of 2 cells with the learned potential PET-MAD, 64 runs (165 atoms): 2,588 to 6,067 s each on 4 vCPUs (AMD EPYC, Intel Xeon).", "r²SCAN relaxation in our DFT code, 128 runs (165 atoms): 529 to 2,604 s each on 16 vCPUs (AMD EPYC, Intel Xeon).", "HSE06 single point in our DFT code, 4 runs (165 atoms): 817 to 1,322 s each on 16 vCPUs (AMD EPYC, Intel Xeon)."]}